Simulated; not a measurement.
{"formula": "K2LiEuCl6", "space_group": "Fm-3m", "property": "Mössbauer parameters", "of": {"nucleus": "151Eu"}, "method": {"name": "r²SCAN+rVV10", "program": "dft", "known_error": "In our tests its isomer shifts missed 26 measured ones by 1.3 mm/s on average, of a range of 14."}, "notes": ["The parameters are for atoms at rest. Velocities are for the γ ray of 21.54 keV. The coupling is eQVzz, for the ground level's tabulated quadrupole moment Q of +903 mb (Stone, IAEA, INDC(NDS)-0833, 2021).", "The isomer shift is against EuF₃, from the density at the nucleus by a straight line that is fitted to the measured shifts of 26 sites. It spreads the shifts of Eu(II) about half as widely again as they are measured. For Eu(III) it has held only in oxides and a fluoride. Beside Cl and Br, r²SCAN left that ion partly divalent, and its shift 4 mm/s too low. We haven't compared this nucleus's calculated couplings with measured ones.", "Spin–orbit coupling is left out, which can move the gradients at and beside Eu. In our tests it moved some heavy elements' by next to nothing, and Bi's in Bi₂Se₃ by over half.", "The gradients are those of the magnetic state, whose order, uneven filling of the orbitals or slight distortion can give a site a gradient or an asymmetry that the structure's symmetry forbids.", "The line was fitted to shifts from −13.6 to +0.8 mm/s, so one outside that range may be further off.", "The remaining notes are on the crystal's structure and ground state.", "r²SCAN puts Eu's filled 4f levels too high, which narrows the gap of a compound of divalent Eu or closes it, and its volume can be 5% too small. It also binds trivalent Eu too weakly, by about 0.6 eV for each Eu atom beyond its usual error, in our test against measurement.", "Beside the open 4f shell of trivalent Ce, Eu or Yb, the gap in r²SCAN+rVV10 usually opens at the 4f levels, and was 4 to 8 times too narrow in our tests on five oxides.", "r²SCAN+rVV10 can choose the wrong magnetic order, or give one to a crystal that really has none."], "caution": "The crystal's structure or ground state is in some doubt; see the notes after the results.", "values": {"sites": {"Eu": {"isomer_shift_mm_per_s": 0.9, "quadrupole_coupling_mm_per_s": null}}}, "structure": {"cell": {"a": 10.273}, "sites": [["K", "8c", 0.25, 0.25, 0.25], ["Li", "4a", 0, 0, 0], ["Eu", "4b", 0.5, 0.5, 0.5], ["Cl", "24e", 0.2422, 0, 0]], "relaxed_in": "r²SCAN+rVV10", "starting_structure": "a calculated one from the Materials Project"}, "ground_state": {"method": "r²SCAN+rVV10", "program": "dft", "energy_above_hull_meV_per_atom": 73, "magnetic_order": "ferromagnetic", "kind_of_order_is_decided_in_this_method": false}, "notes_on_the_results": {"notes": ["At Eu the calculation gives a quadrupole coupling eQVzz of +1.46 mm/s, from Vzz = +1.16 along ⟨111⟩ and η = 0, with Vzz in 10²¹ V/m².", "No quadrupole coupling is given as a value, since the f shell isn't half full, and this calculation can't be relied on for which of its orbitals are filled.", "No hyperfine field is given, since in our tests at Eu and Gd its contact part was 3 to 8 times the whole measured field.", "The structure's symmetry would allow no gradient at Eu, but the calculated crystal lies slightly off that symmetry, by too little to be shown.", "The remaining notes are on the crystal's structure and ground state.", "Its Eu has a moment of about 6 μB, which marks it as trivalent, or nearly so. The real trivalent ion has no moment in its ground state, since its orbital moment, which is left out here, cancels its spin. r²SCAN+rVV10 also puts its one empty majority-spin 4f level at or just above the Fermi level, which closes any real gap or makes it far too narrow.", "The magnetic order is undecided, since the lowest states are too close to rank with confidence. The spins lie 7.2 Å or more apart and hardly couple, so they would be paramagnetic at all but the lowest temperatures.", "A distortion to a lower symmetry strains the crystal by up to 1.5% and shifts atoms by up to 0.08 Å, which is averaged out in the structure that is given."]}, "run_times": {"this_property": ["r²SCAN+rVV10 single point with electric field gradients (10 atoms, 5×5×5 k-mesh, spin-polarised): 56 s on 4 vCPUs (Intel Xeon)."]}}